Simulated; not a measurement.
{"formula": "Pd2AuIn2", "space_group": "Cmc2_1", "property": "plasma frequency and Fermi velocity", "method": {"name": "r²SCAN", "program": "The DFT code and BoltzTraP2 26.3.1", "known_error": "In our tests on 28 metals, its plasma frequencies missed the measured ones by 13% in the median and were mostly too high, most of all in the magnets Fe and FeSn, at 1.7 and 2.6 times the measured."}, "notes": ["BoltzTraP2 interpolated the bands from 1313 irreducible k-points. The sums over the Fermi surface are at 300 K, without spin–orbit coupling. The plasma frequency is Drude's, unscreened. All electrons are taken to have one mean free path λ, which isn't calculated. Correlations that make electrons heavier are left out."], "structure": {"cell": {"a": 4.373, "b": 14.863, "c": 5.563}, "sites": [["Pd", "4a", 0, 0.0302, 0], ["Pd", "4a", 0, 0.1634, 0.4567], ["Au", "4a", 0, 0.3714, 0.2784], ["In", "4a", 0, 0.2162, 0.9775], ["In", "4a", 0, 0.4347, 0.7852]], "relaxed_in": "r²SCAN", "starting_structure": "a calculated one from the Alexandria database"}, "values": {"plasma_frequency_eV": 5.61, "rms_fermi_velocity_1e5_m_per_s": 8.2, "resistivity_times_mean_free_path_1e-16_ohm_m2": 13.4, "lowest_plasma_frequency_eV": 4.67, "highest_plasma_frequency_eV": 6.47, "resistivity_times_mean_free_path_along_best_axis_1e-16_ohm_m2": 11.0, "resistivity_times_mean_free_path_along_worst_axis_1e-16_ohm_m2": 18.2}, "ground_state": {"method": "r²SCAN", "program": "dft", "energy_above_hull_meV_per_atom": 30, "magnetic_order": "none"}, "notes_on_the_results": {"notes": ["The plasma frequency is 6.47 eV along a, 5.54 along c and 4.67 along b, with a root mean square of 5.61. On their own k-mesh, these sums have 0.32 states per eV and atom at the Fermi level.", "The resistivity times λ is 11.0 × 10⁻¹⁶ Ω m² along a, 12.9 along c and 18.2 along b, with a harmonic mean of 13.4."]}, "run_times": {"this_property": ["r²SCAN single point with band energies, 8 runs (10 atoms, 240 k-points): from 17 s (bands at 216 k-points) to 34 s (bands at 320 k-points) on 16 vCPUs, summing to 3.9 min.", "BoltzTraP2, band interpolation and Boltzmann transport, 4 runs (10 atoms, 6 bands): from 7 s (99 irreducible k-points) to 13 s (1,313 irreducible k-points) on 4 vCPUs (AMD EPYC), summing to 36 s.", "Together these used 64 vCPU-minutes."]}}